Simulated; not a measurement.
{"film": "amorphous SnO₂", "guest": "Nb", "method": "Plane-wave PAW DFT in our DFT code, at Γ, in fixed periodic cells with one added atom of the guest. Many starts were proposed by a learned potential, and r²SCAN found every structure here, with a cutoff of 330 eV, coarse grids and a held total spin. Energies are single points at those structures, with a free spin and the program's search for lower electronic states, in r²SCAN, r²SCAN+rVV10 and PBEsol at 570 eV, and in HSE06 and DD-PBE0 at 510 eV. (The cutoffs are smooth, and the program's warnings quote their upper ends, 10% higher.) Another method may prefer another site, spin or path than r²SCAN's. DD-PBE0 is PBE0 with 1/ε∞ of exact exchange, here 0.23. A full shell with a wide gap was tested for a magnetic state only in r²SCAN. There is no spin–orbit coupling, and no thermal or zero-point term. A cell's highest filled and lowest empty Kohn–Sham levels are given where they lie at the guest, shifted for its images, which can put them outside the gap.", "cells": "The film is modelled by 6 periodic cells, with no surface, which were chosen from 8 for a low energy and a wide gap. First the learned potential PET-MAD-S 1.6 quenched them from the melt at a median rate of about 60 K/ps, with springs to keep hot anions from pairing. r²SCAN, in an earlier build of our DFT code, then aged each by keeping whichever of over 100 local disturbances lowered it, and r²SCAN+rVV10 relaxed it to zero stress. This record uses 2 of them.", "check_against_measurements": "We found no measured energy of solution or charge level to check these against. Ten ions' bonds in silica, two silicate glasses and As₂Se₃ were a mean of 3.7% from those in X-ray absorption, and mostly too long, which missed our mark of 3%. The measured ions have compensating charges nearby, which these lack, and six are in a glass of another composition.", "known_errors": "Cells scatter by a median 0.14 eV, and in 10 trials another seed's first search moved the stablest energy by a mean of 0.15 eV (each about 6% of a typical one), and at worst by 0.65 eV. In cells four times as large, 9 energies at charge +1 moved by a mean of 0.02 eV (about 1%), 16 at +2 by 0.10 eV (2%), and 10 at higher charges by 0.25 eV (5%), and at worst by 0.53 eV. About a tenth of charged sites have a potential that is centred away from the guest, and can be further off. VASP's r²SCAN, at the same structures, differed from 21 energies of solution by a mean of 0.04 eV (1.5%). A search twice as hard found a site over 0.1 eV lower for 16 of 81 charges, and ended that much higher for 3. Real films have rarer and deeper sites, and other defects, than a few small cells do, and their density may differ.", "film_alone": {"atoms_in_a_cell": {"O": 70, "Sn": 35}, "density_g_per_cm3": 6.86, "r²SCAN_permittivity_at_Γ_as_a_median_of_three_cells": {"static": 14.66, "optical": 4.26}, "gap_at_Γ_eV": {"r²SCAN": 1.22, "r²SCAN+rVV10": 1.19, "PBEsol": 0.62, "HSE06": 2.26, "DD-PBE0": 2.8}}, "definitions": "An energy of solution is that of moving one atom from its own crystal (bcc Nb, relaxed in each semilocal method on a dense mesh), or from the vacuum, to the lowest site found in a cell. Any electrons go to or from the middle of that method's gap. A real contact sets another Fermi level, and each eV higher adds the charge × 1 eV, so a negative energy needn't mean that the metal dissolves. A charge is the whole cell's, and needn't be the guest's oxidation state. Its images are corrected by Kumagai and Oba's scheme. Charges from 0 to +5 were tried. A learned potential relaxed over 100 starts in a cell, in its voids and its bonds, and at each charge r²SCAN relaxed the lowest few and some others. In cell 2 r²SCAN also started from low sites found there for V, Ta and Sb. The guest replaces no atom, so a slow reaction with the film could end lower. A charge has values only if r²SCAN leaves no loose electron, hole or spin in the film in at least half of the cells, though the film's own bonds may take up or give a pair of electrons. A level under 0 or over the gap lies in a band. Two of the film's atoms count as bonded up to 0.33 Å over their covalent radii's sum, unless both are Si, Ge, B or P and they share two or more N, O or C neighbours. A bond is listed as broken or made only if their distance also changes by over 0.5 Å, and a metal's contacts with metals, Si or Ge aren't listed.", "stablest_charge_at_mid-gap": {"r²SCAN": "+5", "r²SCAN+rVV10": "+5", "PBEsol": "+5", "HSE06": "+5", "DD-PBE0": "+5"}, "its_mean_energy_of_solution_eV": {"from_its_crystal": {"r²SCAN": -11.68, "r²SCAN+rVV10": -11.86, "PBEsol": -11.41}, "from_the_free_atom": {"r²SCAN": -18.1, "r²SCAN+rVV10": -18.62, "PBEsol": -19.11, "HSE06": -19.58, "DD-PBE0": -19.57}}, "references'_moments_μB": {"the_free_atom": 5.0}, "methods_agree_on": {"the_sign_from_its_crystal": true, "the_sign_from_the_free_atom": true}, "by_charge": {"+5": {"mean_from_its_crystal_eV": {"r²SCAN": -11.68, "r²SCAN+rVV10": -11.86, "PBEsol": -11.41}, "mean_from_the_free_atom_eV": {"r²SCAN": -18.1, "r²SCAN+rVV10": -18.62, "PBEsol": -19.11, "HSE06": -19.58, "DD-PBE0": -19.57}, "r²SCAN_lowest_sites": {"cell 1": {"from_its_crystal_eV": -11.14, "charge_correction_in_that_eV": 1.99, "film's_bonds_changed": {"broken": {"Sn–O": 55}, "made": {"Sn–O": 55}}, "neighbours_Å": "O 1.85, O 1.90, O 2.05, O 2.08, O 2.09, O 2.19, O 2.74", "guest's_Bader_charge_e": 2.9, "cell's_moment_μB": 0, "atoms_within_3.6_Å_of_the_guest_xyz": "O 1.64 -0.66 0.56; O -0.19 0.74 1.74; O -1.93 -0.62 0.29; O 1.05 1.72 -0.50; O 0.39 -0.91 -1.84; O -1.28 1.36 -1.15; O -0.29 -2.62 0.75; Sn -3.11 0.91 -0.38; Sn 1.76 -2.46 1.41; Sn 2.80 1.84 0.51; Sn -0.38 3.21 -1.12; Sn 0.16 2.59 2.42; O -0.88 3.33 0.86; Sn -2.40 -2.41 1.03"}, "cell 2": {"from_its_crystal_eV": -12.23, "charge_correction_in_that_eV": 1.65, "film's_bonds_changed": {"broken": {"Sn–O": 32}, "made": {"Sn–O": 32}}, "neighbours_Å": "O 1.84, O 1.84, O 2.02, O 2.03, O 2.05, O 2.54", "guest's_Bader_charge_e": 2.85, "cell's_moment_μB": 0, "atoms_within_3.6_Å_of_the_guest_xyz": "O -0.76 1.58 0.56; O -0.57 0.18 -1.74; O -1.38 -0.77 1.27; O 1.79 0.44 0.85; O 0.42 -2.00 0.15; O 1.89 -0.64 -1.58; O -3.10 0.42 -0.62; O 0.44 1.36 2.90; Sn -0.99 -2.87 1.36; O 0.88 -1.72 2.82; Sn 1.77 -2.67 -1.23; Sn 3.42 -0.01 -0.37; Sn -2.64 2.21 0.29; Sn 1.92 -0.08 2.93; Sn -2.37 0.67 -2.55; O -2.31 -2.67 -0.35"}}}}, "charges_with_no_value": {"0": "In r²SCAN an electron lies in the film, away from the guest, in most or all of the cells.", "+1": "In r²SCAN an electron lies in the film, away from the guest, in most or all of the cells.", "+2": "In r²SCAN an electron lies in the film, away from the guest, in most or all of the cells.", "+3": "In r²SCAN an electron lies in the film, away from the guest, in most or all of the cells.", "+4": "In r²SCAN an electron lies in the film, away from the guest, in most or all of the cells."}, "doubts": ["Some of these results are doubtful; see the notes after them."], "notes_on_the_results": {"doubts": ["The search found the cell lower at mid-gap at charge +3 and +4, which has no value."]}, "run_times": ["the guest's starting places, by geometry alone, 2 runs: 7 to 10 s each on 4 vCPUs (AMD EPYC 9755).", "relaxations with a learned potential, and not DFT, 24 runs (106 atoms): 4 to 30 s each on one shared H100.", "relaxations at each charge, in r²SCAN at the searches' cutoff, in our DFT code, 2 runs (106 atoms): 67 to 77 s each on one H100.", "relaxations at each charge, in r²SCAN at the searches' cutoff, in our DFT code, 3 runs (106 atoms): 2 to 119 s each on 4 vCPUs (AMD EPYC 9755).", "single points in r²SCAN, then r²SCAN+rVV10, then PBEsol, with the search for lower states, in our DFT code, 4 runs (105 to 106 atoms): 126 to 204 s each on 8 vCPUs (AMD EPYC, AMD EPYC 9755).", "single points in HSE06, then DD-PBE0, with the search for lower states, in our DFT code, 2 runs (105 atoms): 25 to 34 s each on one H200.", "relaxations of the film with the guest taken out, in r²SCAN at the searches' cutoff, in our DFT code, 3 runs (105 atoms): 154 to 281 s each on 4 vCPUs (AMD EPYC 9755).", "single points in r²SCAN, with the search for lower states, in our DFT code, 3 runs (105 atoms): 51 to 108 s each on 8 vCPUs (AMD EPYC 9755).", "single points in HSE06, then DD-PBE0, with the search for lower states, in our DFT code, 2 runs (106 atoms): 28 to 40 s each on one H100.", "the free atom in r²SCAN, in our DFT code (1 atoms): 62 s on 8 vCPUs (AMD EPYC).", "the free atom in r²SCAN+rVV10, in our DFT code (1 atoms): 88 s on 8 vCPUs (AMD EPYC).", "the free atom in PBEsol, in our DFT code (1 atoms): 135 s on 8 vCPUs (AMD EPYC).", "the free atom in HSE06, in our DFT code (1 atoms): 79 s on 8 vCPUs (AMD EPYC).", "the free atom in DD-PBE0, in our DFT code (1 atoms): 191 s on 8 vCPUs (Intel Xeon Platinum 8259CL).", "the guest's own crystal, relaxed in r²SCAN, in our DFT code (1 atoms): 11 s on 8 vCPUs (AMD EPYC).", "the guest's own crystal, relaxed in r²SCAN+rVV10, in our DFT code (1 atoms): 13 s on 8 vCPUs (AMD EPYC).", "the guest's own crystal, relaxed in PBEsol, in our DFT code (1 atoms): 10 s on 8 vCPUs (AMD EPYC)."]}